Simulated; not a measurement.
{"property": "capture of carriers at a defect's level", "host": "zinc-blende ZnS", "formula": "ZnS", "space_group": "F-43m", "defect": "P on a site of S", "symbol": "P_S", "level": "(0/-1)", "series": ["Capture at the levels of P_S in zinc-blende ZnS", "Capture at the (0/-1) level of P_S in zinc-blende ZnS, alone and with a neighbouring defect", "Capture at the (0/-1) level of defects on a site of S in zinc-blende ZnS", "Capture at the (0/-1) level of P on an anion's site, in several hosts"], "method": "Every value is calculated by DFT, and not measured, in our plane-wave PAW DFT code. Each is under its method's name: the screened hybrid HSE06; DD-r²SCAN, which is r²SCAN with a share of 1/ε∞ = 0.184 of unscreened exact exchange; the middle-range hybrid HISS; or plain r²SCAN, whose gap is too narrow. The cell has 216 sites, on r²SCAN's lattice, with one mean-value k-point and smooth cutoffs centred on 300 eV (HSE06 and HISS) and 360 eV (DD-r²SCAN and r²SCAN). Each charge's start came from a search of many sites, shapes and spins in r²SCAN and HSE06. HSE06 relaxed those starts. To find two states that a downhill path joins, one charge's structure is then given the other charge and relaxed. Each method relaxed both states at those spins, and followed each along the line through the minima, with closed shells kept unpolarised. Lower electronic states were searched for at both minima's structures, and not at the other points. The points take a looser SCF tolerance than the default, which moved a test's energy by under 0.2 meV. Where the carrier leaves its orbital on the defect, the difference of the two curves is extended as a straight line. Levels have Kumagai and Oba's correction (Phys. Rev. B 89, 195205), and count from that method's own band edges. The ions beyond the cell are added, as a second vibration that a point charge displaces, to the relaxation energies, Huang–Rhys factors, light, barriers and cross-sections. Cross-sections follow Alkauskas, Yan and Van de Walle (Phys. Rev. B 90, 075202), on each method's anharmonic curves. All take HSE06's electron–phonon coupling with the bands within 26 meV of the edge, uncorrected for the cell's charge, and a point charge's Sommerfeld factor at HSE06's harmonic mean mass. That analysis is by our own code. There is no spin–orbit coupling, dispersion term, vibrational entropy or narrowing of the gap by vibrations.", "lab_check": {"result": "This kind missed most of the marks that were set before it was compared with measurements. Only its levels passed. The figures are HSE06's, mostly for Si, Ge and GaN, and no gate oxide or silicon nitride was checked.", "levels": "Passed in HSE06 and DD-r²SCAN, and missed in the other two. 55 of 57 were found, and missed by 0.13 eV on average (10% of the gap), and by up to 0.67. DD-r²SCAN's missed by 0.13, HISS's by 0.18 and r²SCAN's by 0.28. Differences within a host missed by 0.14 eV, which is 90% of their mean size, though those over 0.2 eV had the right sign in 93% of pairs. The only three in oxides (Ga₂O₃ and ZnO) were all about 0.4 eV too shallow (34 to 71% of their depth). HSE06's gaps of GaN and AlN are 8% too narrow, and the other hybrids' 5 to 16% too wide. Oxides' gaps may be further off.", "relaxation_energies": "Missed. 20 were too large by 0.17 eV on average (53% of the measured mean), as an offset and not a factor, and the other hybrids' were larger still. In GaN about 0.07 eV of that comes from how the measured ones are defined. Changes within a host were good to 28%, and those over 0.1 eV had the right sign in 96% of pairs. Ten phonon energies were 37% too low, largely as they leave out the ions beyond the cell.", "light": "Missed. All 16 energies were too low, by 0.45 eV on average (17%; DD-r²SCAN's missed by 12% and HISS's by 11%) and by up to 1.3 in ZnO, though changes over 0.2 eV within a host all had the right sign. Ten widths in GaN were within 11% on average, but their order was unreliable.", "cross_sections": "Missed badly. 30 of 44 got a value. The 16 that release under three times their relaxation energy were off by a median factor of 10, and by up to 10⁵. The other 14 were off by a median factor of about 6,000, and by up to 10¹⁰ or more, nearly all too low, as were all 7 at attractive centres.", "barriers": "Missed. The cross-sections' own had a value for only 11, which missed by 0.02 eV on average, or as much as their size. Of the 16 classical barriers on the curves, 8 were under 0.1 eV, and the rest were 0.12 to 2.3 eV. So a high barrier or a small cross-section here doesn't show that the real capture is slow."}, "known_error": "A random sample, of 69 levels of 25 defects, was repeated in HSE06 in a cell about twice as large, at one k-point. In gaps over 2 eV the levels moved by 0.3% of the gap on average, the relaxation energies by 1.5% of their mean and the barriers by 5% of theirs. In narrower gaps those were 1.3%, 7% and 27%, the last mostly in a few cases. Cross-sections typically moved under twofold, but at worst by over 10⁵ (in Ge). By the later, fuller set of those repeats, about one in nine distances between the minima, and one in seven Huang–Rhys factors, moved by 10% or more. Searching 26 crossings in all coordinates changed their barriers by about 20% of their mean, and lowered 5 by over 0.1 eV. In a small cell, VASP's HSE06 repeated 172 sums of the two relaxation energies to 0.3% of their mean in the wider gaps, and to 0.5% in the narrower. In one more it ended in another electronic state, and was 55% higher. A barrier that rests on an extended curve is rough. Searching 47 defects again, with three times the random moves, found a state that was over 0.1 eV lower at 5 of their 154 stable charges (3%), all in oxides.", "definitions": "Q is the mass-weighted distance along the straight line from the higher charge's minimum (x = 0) to the lower's (x = 1). A charge's relaxation energy is its energy at the other's structure above its own minimum. Its phonon energy is from the cell's curvature along Q about that minimum, and its Huang–Rhys factor counts the phonons in its relaxation. A barrier on the curves is the least classical energy at which the two states meet, with the carrier at its band's edge. Tunnelling or a crossing off the line can make a real activation energy far lower, and a repulsive centre's field adds to it. Marcus's is (released − λ)²/4λ, for the mean relaxation energy λ, where the two are within twofold. A capture is inverted if it releases more than the final charge's relaxation energy. Light's energies are vertical ones, between the level and that band's edge. They're given where they lie in the gap and both charges keep the carrier on the defect, and don't show that it glows. A width is at half height, for a Gaussian. It takes one vibration along the line for all those in the cell, and so is narrower than they would give wherever soft and stiff ones both take part. A cross-section is for direct capture by many phonons alone, into one final structure, and is the coefficient over √(3kT/m), with the density-of-states mass. It leaves out capture through excited or hydrogen-like states, other vibrations, Auger capture and light, so a real one can be far larger. The carrier is taken to be in its band, though many oxides trap holes by themselves. A host's atom between the sites, with an empty site beside it, has sometimes just swung aside by about 1 Å, with its bonds whole. A small v is a vacancy.", "notes_with_values_in_HSE06_unless_they_name_another_method": ["Some of these results are doubtful; see the notes after them."], "band_gap_eV": {"HSE06": 3.38, "DD-r²SCAN": 3.94, "HISS": 3.92, "r²SCAN": 2.71}, "level_above_valence_band_eV": {"HSE06": 0.83, "DD-r²SCAN": 1.07, "HISS": 1.1, "r²SCAN": 0.46}, "distance_between_the_minima_u½Å": {"HSE06": 2.49, "DD-r²SCAN": 2.58, "HISS": 2.72, "r²SCAN": 2.21}, "longest_move_of_an_atom_Å": {"HSE06": 0.17, "DD-r²SCAN": 0.19, "HISS": 0.22, "r²SCAN": 0.12}, "part_of_each_relaxation_energy_from_ions_beyond_the_cell_eV": 0.08, "states": [{"charge": 0, "net_spin_μB": 1, "structure_in_HSE06": "One P lies on a 4-fold site of S, with 4 Zn at 2.31 to 2.53 Å.", "relaxation_is_a_rough_one_from_an_extended_curve_in": "r²SCAN", "relaxation_energy_eV": {"HSE06": 0.39, "DD-r²SCAN": 0.42, "HISS": 0.51, "r²SCAN": 0.24}, "phonon_energy_meV": {"HSE06": 20, "DD-r²SCAN": 20, "HISS": 20, "r²SCAN": 16}, "Huang_Rhys_factor": {"HSE06": 17.0, "DD-r²SCAN": 19.0, "HISS": 23.0, "r²SCAN": 11.0}}, {"charge": -1, "net_spin_μB": 0, "structure_in_HSE06": "One P lies on a 4-fold site of S, with 4 Zn at 2.27 Å.", "relaxation_energy_eV": {"HSE06": 0.53, "DD-r²SCAN": 0.6, "HISS": 0.69, "r²SCAN": 0.31}, "phonon_energy_meV": {"HSE06": 27, "DD-r²SCAN": 28, "HISS": 30, "r²SCAN": 20}, "Huang_Rhys_factor": {"HSE06": 19.0, "DD-r²SCAN": 20.0, "HISS": 22.0, "r²SCAN": 13.0}}], "electron_capture": {"reaction": "P_S(0) + e⁻ → P_S(-1)", "centre": "neutral", "energy_released_eV": {"HSE06": 2.54, "DD-r²SCAN": 2.87, "HISS": 2.82, "r²SCAN": 2.25}, "Marcus's_barrier_eV": {"HSE06": 2.35, "DD-r²SCAN": "over 2.5", "HISS": 2.06, "r²SCAN": "over 2.5"}, "emitted_light_eV": {"HSE06": 2.01, "DD-r²SCAN": 2.27, "HISS": 2.13, "r²SCAN": 1.94}, "its_width_at_0_K_eV": {"HSE06": 0.29, "DD-r²SCAN": 0.31, "HISS": 0.33, "r²SCAN": 0.22}, "absorbed_light_that_frees_the_carrier_eV": {"HSE06": 2.93, "DD-r²SCAN": 3.29, "HISS": 3.33}, "doubts_on_the_cross_section": "In HSE06 the capture releases over three times its relaxation energy, where one vibration gives far too little, and other routes usually take over. The coupling along the line is very weak, as it is where symmetry forbids it, so other vibrations, or a band just past the edge, may carry the capture. The coupling is that of one of several orbitals of nearly the same energy, so the carrier's own may differ.", "direct_multiphonon_cross_section_at_300_K_cm²": {"HSE06": "under 1e-24", "DD-r²SCAN": "under 1e-24", "HISS": "under 1e-24", "r²SCAN": "under 1e-24"}, "in_HSE06": {"coupling_eV_per_u½Å": 0.002, "coupling_taken_at": "P_S(-1)", "Sommerfeld_factor_at_300_K": 1.0}}, "hole_capture": {"reaction": "P_S(-1) + h⁺ → P_S(0)", "centre": "attractive", "energy_released_eV": {"HSE06": 0.83, "DD-r²SCAN": 1.07, "HISS": 1.1, "r²SCAN": 0.46}, "barrier_rests_on_an_extended_curve_in": "HSE06, DD-r²SCAN, HISS and r²SCAN", "barrier_on_the_curves_eV": {"r²SCAN": 0.06}, "Marcus's_barrier_eV": {"HSE06": 0.08, "DD-r²SCAN": 0.15, "HISS": 0.1, "r²SCAN": 0.03}, "emitted_light_eV": {"HSE06": 0.45, "DD-r²SCAN": 0.64, "HISS": 0.6}, "its_width_at_0_K_eV": {"HSE06": 0.21, "DD-r²SCAN": 0.21}, "absorbed_light_that_frees_the_carrier_eV": {"HSE06": 1.37, "DD-r²SCAN": 1.66, "HISS": 1.8, "r²SCAN": 0.77}, "doubts_on_the_cross_section": "An attractive centre often captures much faster through its hydrogen-like states. A value over 4.1e-14 cm² passes what s-wave scattering allows at 300 K, so it only shows that the capture is very fast.", "direct_multiphonon_cross_section_at_300_K_cm²": {"HSE06": 2.6e-15, "DD-r²SCAN": 1.6e-17, "HISS": 1.4e-15, "r²SCAN": 1.2e-13}, "its_range_among_the_hybrids_in_decades": 2.2, "in_HSE06": {"coupling_eV_per_u½Å": 0.027, "coupling_taken_at": "P_S(0)", "Sommerfeld_factor_at_300_K": 12.0, "coefficient_at_300_K_cm³_per_s": 2.9e-08, "cross_section_cm²": {"150 K": 9.5e-16, "450 K": 5.9e-15}, "its_activation_energy_near_300_K_eV": 0.05}}, "agreement_between_methods": {"the_level_lies": {"in the gap's lower half": "HSE06, DD-r²SCAN, HISS and r²SCAN"}, "the_lower_barrier_on_the_curves_is": {"the hole's": "HSE06, DD-r²SCAN, HISS and r²SCAN"}, "the_electron's_capture_is": {"inverted": "HSE06, DD-r²SCAN, HISS and r²SCAN"}, "the_hole's_capture_is": {"inverted": "HSE06, DD-r²SCAN, HISS and r²SCAN"}, "range_of_λ_among_the_hybrids_as_percent_of_its_mean": 27}, "atoms_in_HSE06": {"orbital_that_takes_the_carrier": "By Löwdin's projections at x = 0.5 and one k-point, which can make like atoms differ, it has 54% on P1 (mostly p) and 6% on Zn4 (mostly p), and 3% on the half of the atoms that is furthest from the defect.", "bonds_and_near_distances_that_change_most_Å_from_0_to_-1": ["Zn4–P1 2.527 → 2.269", "Zn4–S4 2.304 → 2.373", "Zn4–S3 2.310 → 2.374", "Zn4–S2 2.312 → 2.373", "Zn3–P1 2.317 → 2.268", "Zn2–P1 2.314 → 2.269"], "columns": "atom | place at x = 0, in Å from the defect's middle | move to x = 1, in Å | moments at x = 0 and 1, in μB | Bader charges likewise", "nearest_atoms": ["P1 | 0.00 0.00 0.00 | -0.05 -0.05 -0.05 | 0.49 0.00 | -0.74 -0.96", "Zn1 | 1.28 1.28 -1.43 | -0.02 -0.02 0.08 | 0.02 0.00 | 0.89 0.86", "Zn2 | 1.27 -1.45 1.27 | -0.02 0.09 -0.01 | 0.03 0.00 | 0.89 0.86", "Zn3 | -1.46 1.27 1.27 | 0.10 -0.01 -0.01 | 0.03 0.00 | 0.89 0.86", "Zn4 | -1.47 -1.46 -1.44 | 0.11 0.10 0.09 | 0.13 0.00 | 0.92 0.86", "S1 | 2.63 -0.07 2.63 | 0.03 0.01 0.04 | 0.04 0.00 | -0.97 -0.98", "S2 | -0.03 -2.73 -2.72 | -0.04 -0.03 -0.04 | 0.04 0.00 | -0.96 -0.98", "S3 | -2.74 -0.02 -2.73 | -0.03 -0.04 -0.03 | 0.04 0.00 | -0.96 -0.98", "S4 | -2.75 -2.75 -0.01 | -0.02 -0.02 -0.04 | 0.03 0.00 | -0.97 -0.98"]}, "curves_in_HSE06": {"columns": "x | Q in u½Å | the cell's energy in eV above its own minimum, of P_S(0) | of P_S(-1). Brackets mark a point that the curve leaves out, as one charge's electrons are changing their state there or before it, and a dash one that wasn't obtained.", "points": ["-3.31 | -8.23 | 2.587 | 5.477", "-2.37 | -5.89 | 1.383 | 3.711", "-1.50 | -3.73 | 0.581 | 2.271", "-0.69 | -1.72 | 0.130 | 1.160", "0.00 | 0.00 | 0.000 | 0.450", "0.25 | 0.62 | 0.018 | 0.264", "0.50 | 1.24 | 0.074 | 0.122", "0.75 | 1.86 | 0.169 | 0.032", "1.00 | 2.49 | 0.302 | 0.000", "1.53 | 3.80 | (0.612) | 0.167", "1.98 | 4.93 | – | 0.639", "2.40 | 5.98 | – | 1.444", "2.80 | 6.97 | – | 2.653"]}, "host_crystal": {"primitive_cell_Å": ["2.6951 -2.6951 0.0000", "-2.6951 0.0000 -2.6951", "2.6951 2.6951 0.0000"], "supercell_matrix": [[-3, 0, 3], [-3, 0, -3], [-3, -6, -3]], "nearest_image_Å": 16.2, "means_over_directions_in_r²SCAN": {"optical_permittivity": 5.43, "static_permittivity": 8.53, "mean_longitudinal_optical_phonon_meV": 42}, "masses_of_one_band_and_valley_in_HSE06": {"electron": {"density_of_states": 0.2, "harmonic_mean": 0.2}, "hole": {"density_of_states": 1.0, "harmonic_mean": 0.39}}}, "notes_on_the_results": {"notes_with_values_in_HSE06_unless_they_name_another_method": ["In HISS the carrier changes its orbital on the defect between the minima. The curves keep to one orbital, so barriers beyond that change are less sure."]}, "run_times": ["HSE06 relaxation and search for lower electronic states in our DFT code, 3 runs (216 atoms): 26 to 47 s each on one H100.", "HSE06 in our DFT code: both charges' relaxations, the points of both curves, and the searches for lower electronic states (216 atoms): 266 s on one H100.", "HSE06 relaxation of the perfect supercell, and band edges in the primitive cell, in our DFT code (216 atoms): 21 s on one H200.", "HSE06 electron–phonon couplings with the band edges in our DFT code (216 atoms): 178 s on one H100.", "DD-r²SCAN in our DFT code: both charges' relaxations, the points of both curves, and the searches for lower electronic states (216 atoms): 412 s on one H100.", "DD-r²SCAN relaxation of the perfect supercell, and band edges in the primitive cell, in our DFT code (216 atoms): 14 s on one H200.", "HISS in our DFT code: both charges' relaxations, the points of both curves, and the searches for lower electronic states (216 atoms): 335 s on one H100.", "HISS relaxation of the perfect supercell, and band edges in the primitive cell, in our DFT code (216 atoms): 30 s on one H200.", "r²SCAN in our DFT code: both charges' relaxations, the points of both curves, and the searches for lower electronic states (216 atoms): 2,213 s on 32 vCPUs (AMD EPYC 9755).", "r²SCAN relaxation of the perfect supercell, and band edges in the primitive cell, in our DFT code (216 atoms): 44 s on 32 vCPUs (Intel Xeon)."]}